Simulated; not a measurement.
{"formula": "Cu15Nb2V3Se20", "space_group": "P-42m", "property": "electric field gradients and quadrupole couplings", "method": {"name": "r²SCAN", "program": "dft", "known_error": "In our tests on 74 crystals, 83 quadrupole couplings of various elements lay typically 10% from the measured ones, and within 25% four times in five, though small ones can be far off."}, "notes": ["The gradients are for atoms at rest. Vzz is the tensor's principal value of largest size. A coupling is the size of eQVzz/h, for the isotope's tabulated quadrupole moment Q (Stone, IAEA, INDC(NDS)-0833, 2021). A site's number counts its element's sites in the structure's order.", "The remaining notes are on the crystal's structure and ground state.", "r²SCAN puts Cu's and Ag's filled d levels too high, so such a compound's gap is typically 0.6 to 1.1 eV too narrow, and can close."], "values": {"sites": {"Cu1": {"Vzz_1e21_V_per_m2": -1.51, "asymmetry": 0.0, "Vzz_axis": "along c", "isotope": "63Cu", "quadrupole_coupling_size_MHz": 8.05, "highest_NQR_line_MHz": 4.03}, "Cu2": {"Vzz_1e21_V_per_m2": -1.5, "asymmetry": 0.01, "Vzz_axis": "at right angles to c", "isotope": "63Cu", "quadrupole_coupling_size_MHz": 8.0, "highest_NQR_line_MHz": 4.0}, "Cu3": {"Vzz_1e21_V_per_m2": -1.55, "asymmetry": 0.15, "Vzz_axis": "along c", "isotope": "63Cu", "quadrupole_coupling_size_MHz": 8.24, "highest_NQR_line_MHz": 4.13}, "Cu4": {"Vzz_1e21_V_per_m2": -1.54, "asymmetry": 0.01, "Vzz_axis": "along c", "isotope": "63Cu", "quadrupole_coupling_size_MHz": 8.19, "highest_NQR_line_MHz": 4.1}, "Cu5": {"Vzz_1e21_V_per_m2": -1.5, "asymmetry": 0.0, "Vzz_axis": "at right angles to c", "isotope": "63Cu", "quadrupole_coupling_size_MHz": 7.98, "highest_NQR_line_MHz": 3.99}, "Cu6": {"Vzz_1e21_V_per_m2": -1.51, "asymmetry": 0.01, "Vzz_axis": "at right angles to c", "isotope": "63Cu", "quadrupole_coupling_size_MHz": 8.04, "highest_NQR_line_MHz": 4.02}, "Nb": {"Vzz_1e21_V_per_m2": 0.35, "asymmetry": 0.29, "isotope": "93Nb", "quadrupole_coupling_size_MHz": 2.68, "highest_NQR_line_MHz": 0.444}, "V1": {"Vzz_1e21_V_per_m2": -0.147, "asymmetry": 0.0, "isotope": "51V", "quadrupole_coupling_size_MHz": 0.185, "highest_NQR_line_MHz": 0.04}, "V2": {"Vzz_1e21_V_per_m2": -0.155, "asymmetry": 0.09, "isotope": "51V", "quadrupole_coupling_size_MHz": 0.195, "highest_NQR_line_MHz": 0.042}, "Se1": {"Vzz_1e21_V_per_m2": -3.26, "asymmetry": 0.01}, "Se2": {"Vzz_1e21_V_per_m2": -3.27, "asymmetry": 0.03}, "Se3": {"Vzz_1e21_V_per_m2": -3.33, "asymmetry": 0.04}, "Se4": {"Vzz_1e21_V_per_m2": -7.28, "asymmetry": 0.02}, "Se5": {"Vzz_1e21_V_per_m2": -7.34, "asymmetry": 0.02}}}, "structure": {"cell": {"a": 5.615, "c": 28.05}, "sites": [["Cu", "1a", 0, 0, 0], ["Cu", "2f", 0.5, 0, 0.5], ["Cu", "2g", 0, 0, 0.2023], ["Cu", "2g", 0, 0, 0.4008], ["Cu", "4m", 0, 0.5, 0.1012], ["Cu", "4m", 0, 0.5, 0.3016], ["Nb", "2g", 0, 0, 0.1013], ["V", "1c", 0, 0, 0.5], ["V", "2g", 0, 0, 0.3016], ["Se", "4n", 0.2416, 0.2416, 0.2535], ["Se", "4n", 0.2419, 0.2419, 0.4519], ["Se", "4n", 0.2419, 0.2419, 0.6503], ["Se", "4n", 0.2508, 0.2508, 0.0505], ["Se", "4n", 0.2513, 0.2513, 0.8482]], "relaxed_in": "r²SCAN", "starting_structure": "a guess, made by putting other elements into another crystal's structure, and relaxing or resizing it with learned potentials"}, "ground_state": {"method": "r²SCAN", "program": "dft", "energy_above_hull_meV_per_atom": 0, "magnetic_order": "none"}, "notes_on_the_results": {"notes": ["By Löwdin's projections, Cu1's d orbitals hold 9.75 electrons, and dxy + dx²−y² − (dxz + dyz)/2 − dz² is +0.03, with z along the axis of Vzz; Cu3's d orbitals hold 9.74 electrons, and dxy + dx²−y² − (dxz + dyz)/2 − dz² is +0.03, with z along the axis of Vzz; Cu4's d orbitals hold 9.73 electrons, and dxy + dx²−y² − (dxz + dyz)/2 − dz² is +0.02, with z along the axis of Vzz. These counts move charge from anions to cations, so they compare only between sites with like neighbours, and to about 0.03 electron. A positive imbalance makes Vzz more positive, but uneven p orbitals, which aren't counted, often outweigh it."]}, "run_times": {"this_property": ["r²SCAN single point with electric field gradients (40 atoms, 50 k-points): 2.5 min on 16 vCPUs (Intel Xeon).", "r²SCAN single point (40 atoms, 50 k-points): 4.1 min on 16 vCPUs (Intel Xeon).", "Together these used 1.8 vCPU-hours."]}}